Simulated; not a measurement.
{"formula": "Li2TaNbO6", "space_group": "P4mm", "property": "band gap", "method": {"name": "HSE06, without phonons or spin–orbit coupling, but for the values that name the coupling", "program": "dft", "known_error": "In our tests on 25 oxides of early transition metals to which it gave 2 to 4 eV, HSE06 missed the measured gap, mostly an edge of absorption, by 0.4 eV on average, and was usually too wide."}, "notes": ["The change that spin–orbit coupling makes to the gap is from HSE06 made self-consistent with it."], "values": {"band_gap_eV": 3.56, "gap_type": "indirect", "valence_top_at": "A", "conduction_bottom_at": "Γ", "least_direct_gap_eV": 3.62, "least_direct_gap_at": "Z", "band_gap_with_spin_orbit_eV": 3.56, "least_direct_gap_with_spin_orbit_eV": 3.62}, "structure": {"cell": {"a": 5.526, "c": 4.07}, "sites": [["Li", "2c", 0.5, 0, 0], ["Ta", "1a", 0, 0, 0.2643], ["Nb", "1b", 0.5, 0.5, 0.2705], ["O", "1a", 0, 0, 0.7101], ["O", "1b", 0.5, 0.5, 0.7084], ["O", "4d", 0.25, 0.25, 0.1854]], "relaxed_in": "r²SCAN", "starting_structure": "a calculated one from the Alexandria database"}, "ground_state": {"method": "r²SCAN", "program": "dft", "energy_above_hull_meV_per_atom": 91, "band_gap_eV": 2.55, "band_gap_with_spin_orbit_eV": 2.55, "magnetic_order": "none"}, "run_times": {"this_property": ["HSE06 single point with band energies, 2 runs (10 atoms): 8 s (36 k-points, bands at 1 k-point) and 12 s (64 k-points, bands at 2 k-points) on 16 vCPUs (AMD EPYC).", "HSE06+SOC single point with band energies (10 atoms, 36 k-points, bands at 1 k-point): 42 s on 16 vCPUs (AMD EPYC).", "Together these used 17 vCPU-minutes."]}}